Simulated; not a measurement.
{"step": "the N vacancy + H₂ → 2 H on its cations, in a cell of charge +1", "site": "a vacancy of N", "place": "1.9 Å into the h-BN from interface 1, monolayer WSe₂ under h-BN", "stack": "h-BN on monolayer WSe₂", "series": ["the reactions of one N vacancy (at N173, a vacancy of N) in a stack of h-BN on monolayer WSe₂, by the reagent"], "model": "The clean cell has 216 atoms and is 13.2 × 11.4 Å in the plane. It repeats 6 Å of monolayer WSe₂ and 10 Å of h-BN, with no vacuum. The periodic stack alternates unstrained monolayer WSe₂ with three layers of h-BN, which are turned to fit its cell and compressed by about 0.4%. No bond crosses the van der Waals gaps. Its atoms and its period were relaxed in r²SCAN+rVV10, from one relative shift of the layers.", "method": "Plane-wave PAW DFT in our DFT code, with waves that fade out about a cutoff of 510 eV and end at 561, the one k-point (¼, ¼, ¼) and 0.01 eV of Gaussian smearing. A model of springs sketched routes for this step, with its possible partners and the sides from which they meet. A learned potential followed those, and proposed 4 routes. The meta-GGA r²SCAN took a single point at each one's top, and relaxed the ends of each, with all atoms free in a fixed lattice. It ran a climbing-image nudged elastic band of five inner images on 2 of them, and the one with about the lowest top is given, with a preference for the named bonds and for low ends. The screened hybrid HSE06 then relaxed that route's ends and band again. The values in the double range-separated hybrid HISS are single points on HSE06's structures. In this stack r²SCAN has rVV10 and HSE06 has D3(BJ), and the others have no dispersion. A charge's periodic images are removed by this study's own solution of Komsa and Pasquarello's model for layered dielectrics. A band edge is the bulk's in the same functional, lined up by the potential in its layer. In the model that corrects for periodic images, the sheet has its bulk crystal's permittivities over one layer's spacing, and a further 0.6 Å of vacuum, with smoothed edges, parts it from the insulator on each side. That width was fitted to the far atoms' potentials in 58 charged states of such stacks with glasses, and in five with h-BN. Every functional's start, top and end were solved with a search for lower electronic states. This is one step at one site of one model, and another mechanism can be lower. The energies have no vibrations, tunnelling or temperature.", "known_errors": "Against 10 measured activation energies of H₂'s reaction with dangling bonds and of the H's loss, with zero-point terms, HSE06 was 0.35 eV off on average (16% of their size). That missed our marks, but beat predicting no change between like cases. The others' mean misses were: HISS 0.36 eV (17%), r²SCAN 0.39 eV (18%). At the Si and Ge of a channel, its barriers counted from H₂ in the gas were on average 0.33 eV too low (21%), and its energies to free an H atom 0.48 eV too high (18%). Some of the measured barriers count from H₂ dissolved in the oxide, which could move that first error by 0.1 eV (6%) either way. Those are all in Si, SiGe, SiC or SiO₂, and no other material's, passivant's or step's energy was checked. In 162 cases drawn at random, a wider search from another seed found a top over 0.1 eV lower in r²SCAN for 11, by up to 1.05 eV (65% of its barrier). In 124 cases, VASP's r²SCAN barrier on the same structures differed by 0.01 eV on average (0.9%).", "notes": ["In HSE06 and r²SCAN the program warned that an end may lie above its minimum, which would make the barrier from it too low.", "In HSE06 and r²SCAN an atom over 5 Å away moves by over 0.4 Å between the ends, so the energies may include a change in the stack itself."], "conventions": "The reaction energy is the end's less the start's. Each is this route's own local minimum, with the reactants or the products side by side, and their lowest form can lie well under it. Atoms keep their numbers in the clean stack, but for added ones and the site's own H, which follow those, and z runs across the layers. Each near atom is given in one periodic image, so a bond may cross the cell's edge. An IAO charge is an atom's charge in our DFT code's intrinsic atomic orbitals. This thin cell's gap is wider than the bulk's, so it can hold a carrier on atoms that it would leave in a thick layer.", "bonds_in_HSE06": {"broken": ["H217–H218"], "formed": ["B145–H217", "B172–H218", "B178–H217"]}, "barrier_eV": {"HSE06": 0.14, "HISS": 0.17, "r²SCAN": 0.16}, "reverse_barrier_eV": {"HSE06": 2.0, "HISS": 2.23, "r²SCAN": 1.98}, "reaction_energy_eV": {"HSE06": -1.87, "HISS": -2.06, "r²SCAN": -1.83}, "agreement_of_the_functionals": {"spread_of_the_barrier": "0.03 eV, or 21% of HSE06's barrier", "all_give_the_reaction_energy_one_sign": true}, "paths": {"HSE06": {"distance_along_it_angstrom": [0.0, 2.73, 7.13, 10.25, 14.38, 18.35, 20.44], "uncorrected_energy_eV": [0.0, 0.02, 0.07, 0.11, 0.07, 0.14, -1.88], "lengths_angstrom": {"B145–H217": [3.12, 2.36, 2.35, 2.62, 2.46, 2.03, 1.41], "B172–H218": [2.49, 3.05, 3.03, 2.3, 1.94, 1.38, 1.19], "B178–H217": [1.82, 1.56, 1.47, 2.32, 2.46, 2.02, 1.42], "H217–H218": [0.77, 0.79, 0.81, 0.75, 0.76, 0.88, 2.04]}}, "r²SCAN": {"distance_along_it_angstrom": [0.0, 3.03, 7.17, 10.89, 14.76, 18.03, 20.31], "uncorrected_energy_eV": [0.0, 0.03, 0.09, 0.08, 0.05, 0.17, -1.83], "lengths_angstrom": {"B145–H217": [2.88, 2.39, 2.46, 2.64, 2.48, 2.05, 1.41], "B172–H218": [2.5, 3.15, 3.04, 2.25, 2.05, 1.39, 1.19], "B178–H217": [2.01, 1.94, 1.73, 2.35, 2.5, 2.05, 1.42], "H217–H218": [0.75, 0.76, 0.77, 0.75, 0.75, 0.89, 2.06]}}}, "hydrogen's_vibrations_in_r²SCAN": {"moving_atoms_with_all_others_held": ["H217", "H218"], "harmonic_modes_per_cm": {"start": [117, 441, 474, 541, 755, 4154], "top": ["239i", 729, 967, 1262, 1675, 2529], "end": [782, 1057, 1083, 1355, 1451, 2474]}, "zero_point_energy_to_add_eV": {"barrier": {"H": 0.042, "D": 0.03}, "reverse_barrier": {"H": -0.064, "D": -0.046}, "reaction_energy": {"H": 0.107, "D": 0.075}}}, "rates": {"about": "Estimates as (kT/h) exp(−barrier/kT), with any zero-point term above, and with no entropy or tunnelling. They are for atoms that already lie as at that end, so the supply of a reactant isn't in them. A barrier under 0.15 eV has none, nor has a path with no top between its ends, or an end that is held or that lies over a dip. The isotope ratio is from the harmonic partition functions of the modes above. An error of 0.1 eV is a factor of 18 at 125 °C, and of 6 at 400 °C.", "forward at 125 °C": {"log10_per_second": {"HSE06": 10.6, "HISS": 10.2, "r²SCAN": 10.4}, "spread_in_decades": 0.4, "rate_over_that_with_D_for_every_moving_H": 1.3}, "forward at 400 °C": {"log10_per_second": {"HSE06": 11.8, "HISS": 11.6, "r²SCAN": 11.6}, "spread_in_decades": 0.2, "rate_over_that_with_D_for_every_moving_H": 1.6}, "reverse at 125 °C": {"log10_per_second": {"HSE06": -11.6, "HISS": -14.5, "r²SCAN": -11.3}, "spread_in_decades": 3.2, "rate_over_that_with_D_for_every_moving_H": 1.8}, "reverse at 400 °C": {"log10_per_second": {"HSE06": -1.3, "HISS": -3.1, "r²SCAN": -1.2}, "spread_in_decades": 1.9, "rate_over_that_with_D_for_every_moving_H": 1.5}}, "electrons_in_HSE06": {"gap of monolayer WSe₂, eV": 1.75, "start": {"iao_charges": {"H217": 0.08, "H218": 0.05, "B178": 0.36, "B145": 0.36, "B172": 0.36}}, "top": {"iao_charges": {"H217": 0.18, "H218": 0.14, "B178": 0.29, "B145": 0.29, "B172": 0.34}}, "end": {"iao_charges": {"H217": 0.02, "H218": -0.01, "B178": 0.47, "B145": 0.46, "B172": 0.23}}}, "ends_in_HSE06": {"start": [{"atom": "H217", "bonds_angstrom": {"H218": 0.77}}, {"atom": "H218", "bonds_angstrom": {"H217": 0.77}}, {"atom": "B178", "bonds_angstrom": {"N179": 1.422, "N200": 1.423}, "bond_angles_degrees": [120.9]}, {"atom": "B145", "bonds_angstrom": {"N140": 1.414, "N146": 1.419}, "bond_angles_degrees": [120.6]}, {"atom": "B172", "bonds_angstrom": {"N167": 1.414, "N194": 1.419}, "bond_angles_degrees": [120.6]}], "end": [{"atom": "H217", "bonds_angstrom": {"B145": 1.409, "B178": 1.417}, "bond_angles_degrees": [131.3]}, {"atom": "H218", "bonds_angstrom": {"B172": 1.193}}, {"atom": "B178", "bonds_angstrom": {"N179": 1.386, "N200": 1.403, "H217": 1.417}, "bond_angles_degrees": [108.3, 123.5, 128.0]}, {"atom": "B145", "bonds_angstrom": {"N146": 1.385, "N140": 1.403, "H217": 1.409}, "bond_angles_degrees": [108.7, 123.6, 127.7]}, {"atom": "B172", "bonds_angstrom": {"H218": 1.193, "N167": 1.429, "N194": 1.429}, "bond_angles_degrees": [119.2, 119.9, 120.9]}]}, "near_atoms_in_HSE06_angstrom": {"start": {"H218": [-0.94, 1.21, 0.14], "H217": [-0.56, 1.82, -0.15], "B172": [-0.18, -0.5, 1.77], "N167": [-0.64, -1.84, 1.74], "N194": [1.21, -0.21, 1.73], "Se4": [2.45, -0.37, -1.77], "Se43": [0.81, 2.5, -1.79], "B178": [-0.62, 1.94, 1.67], "B145": [-2.49, 0.3, 1.78], "B139": [-2.04, -2.15, 1.74], "B199": [1.73, 1.13, 1.74], "Se33": [-0.86, -0.39, -1.79], "N140": [-2.95, -1.04, 1.74], "N200": [0.77, 2.2, 1.77], "B166": [0.32, -2.95, 1.71], "B193": [2.18, -1.32, 1.7], "N190": [1.72, -2.67, 1.69], "N146": [-3.4, 1.38, 1.74], "N179": [-1.57, 3.01, 1.76], "B151": [-2.98, 2.76, 1.73], "B112": [-4.39, -1.32, 1.7], "B205": [1.26, 3.58, 1.73], "Se36": [-2.52, 2.49, -1.78], "B118": [-4.85, 1.12, 1.71], "B184": [-1.09, 4.39, 1.74], "B174": [-1.1, 0.59, 5.01], "N113": [-5.33, -0.23, 1.69], "N206": [0.32, 4.66, 1.71], "N150": [-2.51, 0.32, 5.0], "N183": [-0.62, 1.95, 5.01]}, "top, those over 0.1 Å from the start": {"H218": [0.0, 0.0, 0.0], "H217": [-0.43, 0.5, 0.59], "B172": [0.37, -0.42, 1.26], "N167": [-0.21, -1.66, 1.55], "N194": [1.69, -0.02, 1.55], "Se4": [1.09, -1.09, -1.78], "Se43": [-0.58, 1.8, -1.77], "B178": [-0.32, 2.17, 1.73], "B145": [-2.08, 0.65, 1.75], "B139": [-1.62, -1.89, 1.63], "B199": [2.12, 1.34, 1.63], "Se33": [-2.22, -1.08, -1.76], "N140": [-2.5, -0.73, 1.71], "N200": [1.1, 2.38, 1.69], "B166": [0.74, -2.76, 1.66], "B193": [2.63, -1.12, 1.67], "N190": [2.15, -2.47, 1.66], "N146": [-3.05, 1.67, 1.73], "N179": [-1.2, 3.27, 1.73], "B151": [-2.62, 3.04, 1.72], "B112": [-3.96, -1.04, 1.69], "B205": [1.62, 3.78, 1.7], "Se36": [-3.87, 1.78, -1.75], "B118": [-4.48, 1.38, 1.69], "B184": [-0.71, 4.64, 1.72], "B174": [-0.71, 0.83, 4.99], "N113": [-4.92, 0.02, 1.69], "N206": [0.7, 4.88, 1.73], "N150": [-2.12, 0.56, 4.99], "N183": [-0.24, 2.19, 4.99]}, "end, those over 0.1 Å from the start": {"H218": [-0.27, 0.32, 0.38], "H217": [-0.9, 1.05, 2.18], "B172": [0.39, -0.43, 1.03], "N167": [-0.17, -1.69, 1.42], "N194": [1.71, -0.06, 1.44], "Se4": [1.03, -1.0, -1.78], "Se43": [-0.63, 1.89, -1.76], "B178": [-0.24, 2.26, 1.83], "B145": [-2.19, 0.57, 1.85], "B139": [-1.58, -1.92, 1.58], "B199": [2.15, 1.29, 1.59], "Se33": [-2.28, -0.99, -1.76], "N140": [-2.5, -0.79, 1.73], "N200": [1.16, 2.37, 1.72], "B166": [0.76, -2.77, 1.58], "B193": [2.65, -1.14, 1.6], "N190": [2.17, -2.5, 1.6], "N146": [-3.05, 1.65, 1.77], "N179": [-1.18, 3.27, 1.76], "B151": [-2.6, 3.02, 1.75], "B112": [-3.96, -1.08, 1.69], "B205": [1.66, 3.77, 1.7], "Se36": [-3.93, 1.87, -1.75], "B118": [-4.48, 1.36, 1.69], "B184": [-0.68, 4.64, 1.72], "B174": [-0.68, 0.8, 4.99], "N113": [-4.91, -0.01, 1.69], "N206": [0.73, 4.86, 1.72], "N150": [-2.1, 0.53, 4.98], "N183": [-0.21, 2.16, 4.98]}}, "other_routes_in_r²SCAN": ["Its top lies 0.00 eV over the given one's."], "run_times": ["r²SCAN relaxation in our DFT code (216 atoms): 44 s on 16 vCPUs (AMD EPYC).", "r²SCAN single point with a search for lower states in our DFT code, 4 runs (216 to 217 atoms): 251 to 315 s each on 16 vCPUs (AMD EPYC).", "sketches of the reaction's routes from a model of springs: 3 s on 2 vCPUs (AMD EPYC).", "searches for saddles and their ends with a learned potential, and not DFT (217 atoms): 43 s on one shared H100.", "r²SCAN single point in our DFT code, 4 runs (217 atoms): 31 to 93 s each on 16 vCPUs (AMD EPYC, Intel Xeon).", "r²SCAN relaxation of a reaction's end in our DFT code, 8 runs (217 atoms): 134 to 393 s each on 16 vCPUs (AMD EPYC, Intel Xeon).", "r²SCAN elastic band in our DFT code, 2 runs (217 atoms): 1,759 to 4,103 s each on 16 vCPUs (AMD EPYC).", "HSE06 relaxation in our DFT code (216 atoms): 590 s on 16 vCPUs (AMD EPYC).", "HSE06 single point with a search for lower states in our DFT code (216 atoms): 38 s on one H200.", "HSE06 relaxation of a reaction's end in our DFT code (217 atoms): 526 s on 16 vCPUs (AMD EPYC).", "HSE06 relaxation of a reaction's end in our DFT code (217 atoms): 18 s on one H100.", "HSE06 elastic band in our DFT code (217 atoms): 154 s on one H100.", "HSE06 single point with a search for lower states in our DFT code, 3 runs (217 atoms): 36 to 37 s each on one H100.", "HISS single point with a search for lower states in our DFT code, 3 runs (217 atoms): 57 s each on one H100.", "HISS single point with a search for lower states in our DFT code (216 atoms): 53 s on one H200.", "r²SCAN displacements of hydrogen in our DFT code, 3 runs (217 atoms): 227 to 426 s each on 16 vCPUs (AMD EPYC, Intel Xeon)."]}